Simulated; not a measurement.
{"formula": "SrCaO2", "space_group": "P4/mmm", "property": "refractive index and optical absorption", "method": {"name": "r²SCAN by independent particles, moved to HSE06's gap, without excitons, local fields, phonons or spin–orbit coupling", "program": "dft", "known_error": "In our tests on 54 crystals with direct gaps over 1.2 eV, it missed the refractive index measured below the gap by 3% on average, while Abbe numbers were about a quarter too high, and absorption near the edge was often only half the measured."}, "notes": ["The onsets rest on HSE06's gap, which is too narrow in such oxides, and leave out excitons, which lower a real edge and so take back some of that error: little of it in MgO, and more than all of it in cubic Li₂O.", "The remaining notes are on the crystal's structure and ground state.", "The gap in r²SCAN is typically 20 to 30% too narrow, by our tests."], "caution": "The crystal's structure or ground state is in some doubt; see the notes after the results.", "structure": {"cell": {"a": 3.534, "c": 4.993}, "sites": [["Sr", "1a", 0, 0, 0], ["Ca", "1d", 0.5, 0.5, 0.5], ["O", "1b", 0, 0, 0.5], ["O", "1c", 0.5, 0.5, 0]], "relaxed_in": "r²SCAN", "starting_structure": "a calculated one from the Materials Project"}, "values": {"refractive_index_at_long_wavelengths": 1.82, "electronic_permittivity": 3.32, "refractive_index_at_589_nm": 1.85, "birefringence_at_long_wavelengths": 0.001, "birefringence_at_589_nm": 0.001, "abbe_number": 39, "onset_of_direct_absorption_at_1_per_μm_eV": 5.01, "onset_above_band_gap_eV": 0.07, "onset_of_direct_absorption_at_10_per_μm_eV": 5.56, "direct_absorption_at_589_nm_per_μm": 0, "efficiency_of_an_ideal_solar_cell_0.5_μm_thick_by_direct_absorption_percent": 0.0}, "ground_state": {"method": "r²SCAN", "program": "dft", "energy_above_hull_meV_per_atom": 54, "magnetic_order": "none"}, "notes_on_the_results": {"notes": ["Every transition is moved up by 1.08 eV, which makes the least direct gap 4.94 eV, as in HSE06. That is also its band gap.", "The transition across r²SCAN's least direct gap, at Γ, is weak: its Kane energy 2|p|²/m is 0.48 eV, as a mean over polarisations (0.72 across c and 0.00 along c). That is summed over the 2 transitions within about 0.03 eV of the lowest. The first transition at that point whose mean Kane energy is 1 eV or more lies 0.43 eV higher.", "The polarisations' onsets lie close together: their spread, from where one reaches 1 per μm to where all do, is 0.03 eV.", "Up to 12 eV, the mean ε₂, smoothed, has a peak of 4.7 at 10.2 eV.", "The remaining notes are on the crystal's structure and ground state.", "Another structure of this formula, one from Alexandria in space group R-3m, lies 26 meV per atom below the crystal."]}, "run_times": {"this_property": ["HSE06 single point with band energies (4 atoms, 72 k-points, bands at 2 k-points): 3 s on 16 vCPUs (AMD EPYC).", "r²SCAN single point with independent-particle optics, 2 runs (4 atoms, 256 k-points): 5 s (1 k-point for the optics, 19 empty bands) and 18 s (24 empty bands) on 4 vCPUs (AMD EPYC).", "Together these used 2.3 vCPU-minutes."]}}